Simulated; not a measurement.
{"formula": "Pd2Te3Se", "space_group": "C2/m", "property": "plasma frequency and Fermi velocity", "method": {"name": "r²SCAN+rVV10", "program": "The DFT code and BoltzTraP2 26.3.1", "known_error": "In our tests on 28 metals, its plasma frequencies missed the measured ones by 13% in the median and were mostly too high, most of all in the magnets Fe and FeSn, at 1.7 and 2.6 times the measured."}, "notes": ["BoltzTraP2 interpolated the bands from 1458 irreducible k-points. The sums over the Fermi surface are at 300 K, without spin–orbit coupling. The plasma frequency is Drude's, unscreened. All electrons are taken to have one mean free path λ, which isn't calculated. Correlations that make electrons heavier are left out."], "structure": {"cell": {"a": 12.805, "b": 7.876, "c": 6.971, "beta": 119.94}, "sites": [["Pd", "2a", 0, 0, 0], ["Pd", "2b", 0, 0.5, 0], ["Pd", "4f", 0.25, 0.25, 0.5], ["Te", "4i", 0.2398, 0, 0.2254], ["Te", "8j", 0.0095, 0.2483, 0.2702], ["Se", "4i", 0.273, 0, 0.7509]], "relaxed_in": "r²SCAN+rVV10", "starting_structure": "a calculated one from the Alexandria database"}, "values": {"plasma_frequency_eV": 3.42, "rms_fermi_velocity_1e5_m_per_s": 5.58, "resistivity_times_mean_free_path_1e-16_ohm_m2": 24.5, "lowest_plasma_frequency_eV": 2.46, "highest_plasma_frequency_eV": 4.12, "resistivity_times_mean_free_path_along_best_axis_1e-16_ohm_m2": 17.4, "resistivity_times_mean_free_path_along_worst_axis_1e-16_ohm_m2": 41.7}, "ground_state": {"method": "r²SCAN+rVV10", "program": "dft", "energy_above_hull_meV_per_atom": 73, "magnetic_order": "none"}, "notes_on_the_results": {"notes": ["The plasma frequency is 4.12 eV at 2° from c, 3.48 along b and 2.46 at 2° from the normal to the bc plane, with a root mean square of 3.42. On their own k-mesh, these sums have 0.36 states per eV and atom at the Fermi level.", "The resistivity times λ is 17.4 × 10⁻¹⁶ Ω m² along c, 24.5 along b and 41.7 normal to the bc plane, with a harmonic mean of 24.5."]}, "run_times": {"this_property": ["r²SCAN+rVV10 single point with band energies, 8 runs (12 atoms, 150 k-points): from 18 s (bands at 320 k-points) to 46 s (bands at 729 k-points) on 16 vCPUs, summing to 3.7 min.", "BoltzTraP2, band interpolation and Boltzmann transport, 4 runs (12 atoms, 7 bands): from 5 s (208 irreducible k-points) to 14 s (1,458 irreducible k-points) on 4 vCPUs (AMD EPYC), summing to 32 s.", "Together these used 62 vCPU-minutes."]}}